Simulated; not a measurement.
{"material": "amorphous Al₂Hf₂O₇ on Ge", "family": "amorphous insulators on silicon, germanium and other cubic channels", "design": {"channel": "Ge", "host": "Hf", "guest": "Al", "share": 0.5, "nitrogen": 0}, "what": "one cell of amorphous Al₂Hf₂O₇", "formula": "Al20Hf20O70", "method": "Quenched from the melt with the learned potential PET-MAD, which also gave the vibrations, and relaxed with its cell in r²SCAN (our DFT code). The gap with vibrations is from one snapshot, so its difference from the gap at rest is noisy. A gap is at Γ. It passes over one filled level for every 20 anions, and up to as many empty ones that are spread over fewer than ten atoms. The optical permittivity is from r²SCAN in VASP.", "check_against_measurements": {"summary": "This method failed its check, against internal photoemission from one group on 12 channels and photoemission from seven groups on silicon. Between channels, a change in the insulator's conduction edge over the channel's valence edge was 0.68 eV off (root mean square), where 0.5 was allowed and predicting no change gives 0.70. A change of insulator was 0.69 eV off for electrons, against 0.64, and 0.87 for holes, against 0.92. Without silica, both were about twice as far off as predicting no change. Against internal photoemission, the conduction edges of insulators other than silica lay 0.5 eV too low on silicon, on average, and 0.5 eV too high on germanium. Barriers for holes were 0.7 eV too high on average, and Al₂O₃'s and HfO₂'s on silicon 0.9 to 2.3 eV too high. Nine of the alloy channels weren't compared, SiGe among them. The channel's gap, which the barrier for electrons subtracts, is unchecked, as are the density, the permittivity and the bonds.", "properties": {}}, "caveats": ["By our own rule, a cell is partly crystallised if its cations' strongest Bragg peak is over half a perfect crystal's. Glassy ones have 0.15 to 0.4 of it, and some lie between.", "The hybrid's gaps of these glasses can miss those of real films by about 2 eV either way. Silica's is 9.9 eV against a measured 8.9 (Afanas'ev and Stesmans, 2000)."], "quench_ps": 13.8, "partly_crystallised": false, "density_g_cm3": 6.565, "optical_permittivity_zz": 3.478, "gap_ev": {"r2scan": 4.592, "hse06": 5.704, "dielectric_dependent_pbe0": 6.827, "dielectric_dependent_pbe0_with_vibrations": 6.602}, "cations": {"Al": {"anions_around": 4.9, "median_bond_angstrom": 1.833}, "Hf": {"anions_around": 6.4, "median_bond_angstrom": 2.109}}, "largest_force_left_ev_angstrom": 0.024, "structure_from_learned_potential": {"lattice_angstrom": [[11.041, 0.0, 0.0], [0.0, 11.041, 0.0], [0.0, 0.0, 11.041]], "sites_fractional": [["O", 0.2379, 0.8819, 0.723], ["Hf", 0.2799, 0.9246, 0.1065], ["O", 0.1365, 0.5898, 0.8914], ["O", 0.4862, 0.7944, 0.6649], ["O", 0.4114, 0.504, 0.4204], ["Hf", 0.0182, 0.2135, 0.6881], ["Hf", 0.538, 0.6345, 0.7341], ["Hf", 0.6999, 0.3283, 0.6494], ["Hf", 0.4416, 0.1491, 0.5379], ["O", 0.9648, 0.5021, 0.1998], ["Al", 0.0065, 0.9128, 0.4505], ["O", 0.571, 0.4643, 0.6746], ["O", 0.5481, 0.6755, 0.3447], ["O", 0.6994, 0.888, 0.5392], ["O", 0.6854, 0.7415, 0.8015], ["O", 0.3615, 0.5537, 0.6327], ["Al", 0.3922, 0.2608, 0.2716], ["O", 0.8635, 0.6223, 0.9374], ["O", 0.5038, 0.3688, 0.2504], ["O", 0.3902, 0.8007, 0.0142], ["Al", 0.5401, 0.5177, 0.3008], ["Al", 0.0993, 0.8129, 0.6494], ["Al", 0.4836, 0.9998, 0.2881], ["O", 0.3625, 0.6822, 0.8259], ["O", 0.1376, 0.8328, 0.0437], ["O", 0.1856, 0.1714, 0.7666], ["O", 0.274, 0.0621, 0.5322], ["Al", 0.862, 0.3696, 0.1798], ["O", 0.6904, 0.7786, 0.0464], ["O", 0.7797, 0.4047, 0.0428], ["Hf", 0.7985, 0.767, 0.6534], ["Al", 0.7704, 0.5544, 0.4522], ["O", 0.8971, 0.6258, 0.6965], ["O", 0.9434, 0.1393, 0.8571], ["O", 0.7153, 0.1642, 0.4303], ["Hf", 0.7091, 0.5656, 0.9985], ["O", 0.2949, 0.443, 0.8323], ["Al", 0.5567, 0.1008, 0.8137], ["O", 0.8428, 0.2023, 0.6399], ["O", 0.1417, 0.3117, 0.2722], ["Al", 0.2983, 0.9196, 0.4494], ["O", 0.5445, 0.5828, 0.9161], ["O", 0.7321, 0.2617, 0.2225], ["O", 0.4727, 0.0109, 0.1277], ["Hf", 0.3842, 0.8773, 0.829], ["Al", 0.1772, 0.2857, 0.432], ["Al", 0.0371, 0.4356, 0.3329], ["Al", 0.4149, 0.1246, 0.038], ["O", 0.3547, 0.7646, 0.4608], ["O", 0.8101, 0.9448, 0.7398], ["O", 0.95, 0.2467, 0.1072], ["Hf", 0.9912, 0.5116, 0.6076], ["O", 0.9026, 0.919, 0.9581], ["Al", 0.6237, 0.2897, 0.3457], ["Hf", 0.7175, 0.8954, 0.9126], ["O", 0.6747, 0.6577, 0.5599], ["O", 0.3297, 0.2591, 0.4191], ["O", 0.0139, 0.8615, 0.3012], ["O", 0.6118, 0.1401, 0.6635], ["O", 0.148, 0.6452, 0.6346], ["O", 0.7392, 0.3263, 0.8231], ["O", 0.3798, 0.2987, 0.6485], ["O", 0.1401, 0.4412, 0.47], ["Hf", 0.9864, 0.9333, 0.1297], ["Al", 0.9576, 0.976, 0.8105], ["O", 0.3212, 0.9432, 0.2886], ["O", 0.3177, 0.019, 0.953], ["O", 0.9515, 0.8107, 0.5594], ["O", 0.152, 0.8728, 0.5001], ["O", 0.4726, 0.2064, 0.9122], ["Hf", 0.9788, 0.6762, 0.2806], ["O", 0.0782, 0.2105, 0.5226], ["Al", 0.4055, 0.6437, 0.9834], ["Hf", 0.7644, 0.0543, 0.5688], ["O", 0.5041, 0.154, 0.3308], ["O", 0.0186, 0.817, 0.7939], ["Hf", 0.8163, 0.2284, 0.9517], ["O", 0.3238, 0.2054, 0.1407], ["O", 0.6766, 0.4575, 0.3688], ["O", 0.5507, 0.9446, 0.8544], ["O", 0.6007, 0.8932, 0.3077], ["Hf", 0.3231, 0.2671, 0.8146], ["O", 0.4652, 0.9717, 0.4696], ["O", 0.1239, 0.06, 0.1317], ["Al", 0.1271, 0.2301, 0.1242], ["O", 0.1749, 0.3187, 0.9964], ["Hf", 0.2664, 0.6072, 0.4642], ["O", 0.6969, 0.0933, 0.9229], ["O", 0.7971, 0.6905, 0.3367], ["O", 0.62, 0.5813, 0.1583], ["O", 0.5547, 0.3095, 0.5049], ["O", 0.0411, 0.3871, 0.7211], ["Hf", 0.0136, 0.7142, 0.944], ["Al", 0.2153, 0.469, 0.9744], ["Hf", 0.8544, 0.155, 0.3092], ["Al", 0.2212, 0.0383, 0.6807], ["O", 0.8135, 0.4421, 0.5721], ["Al", 0.2514, 0.5816, 0.7549], ["O", 0.3181, 0.5455, 0.0639], ["O", 0.0522, 0.0142, 0.6819], ["O", 0.9194, 0.3237, 0.3363], ["O", 0.9411, 0.7458, 0.1188], ["O", 0.1488, 0.6293, 0.3268], ["Hf", 0.5442, 0.8003, 0.4838], ["Al", 0.4497, 0.4262, 0.5656], ["O", 0.9073, 0.0356, 0.4493], ["O", 0.8461, 0.0213, 0.1899], ["Hf", 0.6692, 0.7505, 0.2265], ["O", 0.3982, 0.0703, 0.7283], ["O", 0.9407, 0.5528, 0.4284]]}, "structure_after_r2scan": {"lattice_angstrom": [[11.055, -0.113, 0.084], [-0.113, 11.076, -0.324], [0.084, -0.324, 10.814]], "sites_fractional": [["O", 0.2418, 0.8788, 0.7239], ["Hf", 0.2642, 0.9226, 0.1067], ["O", 0.1201, 0.5875, 0.9043], ["O", 0.4844, 0.7924, 0.6632], ["O", 0.4111, 0.4978, 0.4064], ["Hf", 0.0153, 0.1938, 0.668], ["Hf", 0.5438, 0.6399, 0.7301], ["Hf", 0.6919, 0.3317, 0.6384], ["Hf", 0.435, 0.1493, 0.534], ["O", 0.9654, 0.511, 0.1898], ["Al", 0.0144, 0.9184, 0.4745], ["O", 0.5686, 0.47, 0.6635], ["O", 0.5545, 0.6689, 0.3315], ["O", 0.6987, 0.8873, 0.5479], ["O", 0.6842, 0.7565, 0.8028], ["O", 0.3556, 0.5506, 0.6218], ["Al", 0.3979, 0.2499, 0.2722], ["O", 0.8404, 0.6086, 0.9501], ["O", 0.513, 0.3531, 0.2393], ["O", 0.3801, 0.8034, 0.0135], ["Al", 0.5444, 0.5109, 0.2864], ["Al", 0.1036, 0.8064, 0.654], ["Al", 0.494, 0.9905, 0.2775], ["O", 0.3613, 0.6804, 0.8232], ["O", 0.1176, 0.818, 0.0665], ["O", 0.182, 0.1786, 0.7427], ["O", 0.2687, 0.0561, 0.5249], ["Al", 0.8768, 0.3551, 0.1777], ["O", 0.6658, 0.8241, 0.0556], ["O", 0.7801, 0.3715, 0.0488], ["Hf", 0.8026, 0.7651, 0.6556], ["Al", 0.7727, 0.5554, 0.4485], ["O", 0.8972, 0.6256, 0.7089], ["O", 0.97, 0.1308, 0.852], ["O", 0.7361, 0.1927, 0.48], ["Hf", 0.7017, 0.5074, 0.9709], ["O", 0.2831, 0.4483, 0.8238], ["Al", 0.5458, 0.1115, 0.8145], ["O", 0.8307, 0.2079, 0.7002], ["O", 0.1549, 0.3286, 0.2549], ["Al", 0.3026, 0.9097, 0.4446], ["O", 0.5427, 0.5875, 0.9097], ["O", 0.7577, 0.2539, 0.2509], ["O", 0.4831, 0.0181, 0.1199], ["Hf", 0.3858, 0.872, 0.8276], ["Al", 0.1701, 0.2912, 0.414], ["Al", 0.0594, 0.46, 0.3168], ["Al", 0.4105, 0.1189, 0.0356], ["O", 0.3615, 0.7575, 0.4499], ["O", 0.8205, 0.9468, 0.7429], ["O", 0.9703, 0.2556, 0.079], ["Hf", 0.9877, 0.5076, 0.6075], ["O", 0.8952, 0.9291, 0.9693], ["Al", 0.63, 0.2932, 0.3419], ["Hf", 0.7093, 0.9135, 0.9174], ["O", 0.6774, 0.6559, 0.5614], ["O", 0.3217, 0.2547, 0.4167], ["O", 0.014, 0.8682, 0.3153], ["O", 0.5992, 0.149, 0.6656], ["O", 0.1467, 0.6421, 0.6393], ["O", 0.7193, 0.3699, 0.827], ["O", 0.383, 0.3015, 0.6503], ["O", 0.141, 0.4422, 0.473], ["Hf", 0.9743, 0.9418, 0.1457], ["Al", 0.9669, 0.9715, 0.8186], ["O", 0.3285, 0.9351, 0.2823], ["O", 0.3089, 0.0132, 0.952], ["O", 0.9572, 0.8021, 0.5641], ["O", 0.1595, 0.854, 0.4986], ["O", 0.4629, 0.2126, 0.9181], ["Hf", 0.9717, 0.6836, 0.2862], ["O", 0.0552, 0.2044, 0.4805], ["Al", 0.4059, 0.6467, 0.9816], ["Hf", 0.7533, 0.0513, 0.5991], ["O", 0.5087, 0.1462, 0.3363], ["O", 0.0233, 0.8161, 0.8074], ["Hf", 0.8308, 0.2392, 0.913], ["O", 0.3164, 0.1928, 0.1448], ["O", 0.6749, 0.4588, 0.364], ["O", 0.5455, 0.9594, 0.8519], ["O", 0.6054, 0.882, 0.3028], ["Hf", 0.3142, 0.2713, 0.8193], ["O", 0.467, 0.9668, 0.4718], ["O", 0.1205, 0.058, 0.1288], ["Al", 0.1345, 0.2293, 0.1119], ["O", 0.1975, 0.3142, 0.9838], ["Hf", 0.2699, 0.6029, 0.4579], ["O", 0.6999, 0.1151, 0.9083], ["O", 0.7956, 0.6876, 0.3439], ["O", 0.6268, 0.5668, 0.1397], ["O", 0.5503, 0.3106, 0.4963], ["O", 0.0262, 0.3694, 0.706], ["Hf", 0.9925, 0.7084, 0.952], ["Al", 0.2101, 0.4739, 0.9738], ["Hf", 0.8816, 0.1791, 0.3669], ["Al", 0.2297, 0.0328, 0.6811], ["O", 0.813, 0.438, 0.5644], ["Al", 0.2505, 0.5813, 0.7493], ["O", 0.3187, 0.5499, 0.0627], ["O", 0.062, 0.9967, 0.6728], ["O", 0.9437, 0.3443, 0.3318], ["O", 0.8994, 0.757, 0.1339], ["O", 0.1438, 0.6106, 0.3209], ["Hf", 0.5487, 0.7982, 0.4735], ["Al", 0.4441, 0.4244, 0.5578], ["O", 0.9066, 0.0369, 0.4979], ["O", 0.8707, 0.0467, 0.241], ["Hf", 0.6833, 0.7376, 0.2087], ["O", 0.3899, 0.0764, 0.7274], ["O", 0.9423, 0.5656, 0.4353]]}, "run_times": ["r²SCAN and HSE06 on the channel's crystal in our DFT code (8 atoms): 44 s on 16 vCPUs (Intel Xeon).", "melt, quench and vibrations of the glass with PET-MAD, 6 runs (110 atoms): 1,183 to 3,055 s each on 4 vCPUs (AMD EPYC, Intel Xeon).", "r²SCAN relaxation of the glass in our DFT code, 6 runs (110 atoms): 103 to 421 s each on 16 vCPUs (AMD EPYC, Intel Xeon).", "levels of the glass in our DFT code, once with HSE06 and twice with dielectric-dependent PBE0, 6 runs (110 atoms): 289 to 497 s each on 16 vCPUs (AMD EPYC).", "melt and quench of the insulator on the channel with PET-MAD, 10 runs (236 atoms): 533 to 1,463 s each on 16 vCPUs (AMD EPYC, Intel Xeon).", "r²SCAN relaxation of the stack in our DFT code, 10 runs (236 atoms): 237 to 532 s each on 16 vCPUs (AMD EPYC, Intel Xeon)."]}